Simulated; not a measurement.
{"formula": "SrTiNbIr2", "space_group": "I-4m2", "property": "plasma frequency and Fermi velocity", "method": {"name": "r²SCAN", "program": "The DFT code and BoltzTraP2 26.3.1", "known_error": "In our tests on 28 metals, its plasma frequencies missed the measured ones by 13% in the median and were mostly too high, most of all in the magnets Fe and FeSn, at 1.7 and 2.6 times the measured."}, "notes": ["BoltzTraP2 interpolated the bands from 180 irreducible k-points. The sums over the Fermi surface are at 300 K, without spin–orbit coupling. The plasma frequency is Drude's, unscreened. All electrons are taken to have one mean free path λ, which isn't calculated. Correlations that make electrons heavier are left out."], "structure": {"cell": {"a": 4.419, "c": 10.622}, "sites": [["Sr", "2a", 0, 0, 0], ["Ti", "2c", 0, 0.5, 0.25], ["Nb", "2d", 0, 0.5, 0.75], ["Ir", "4e", 0, 0, 0.3754]], "relaxed_in": "r²SCAN", "starting_structure": "a calculated one from the Alexandria database"}, "values": {"plasma_frequency_eV": 2.89, "rms_fermi_velocity_1e5_m_per_s": 3.33, "resistivity_times_mean_free_path_1e-16_ohm_m2": 20.3, "lowest_plasma_frequency_eV": 2.83, "highest_plasma_frequency_eV": 3.01, "resistivity_times_mean_free_path_along_best_axis_1e-16_ohm_m2": 17.4, "resistivity_times_mean_free_path_along_worst_axis_1e-16_ohm_m2": 22.2}, "ground_state": {"method": "r²SCAN", "program": "dft", "energy_above_hull_meV_per_atom": 26, "magnetic_order": "none"}, "notes_on_the_results": {"notes": ["The plasma frequency is 2.83 eV in the ab plane and 3.01 along c, with a root mean square of 2.89. On their own k-mesh, these sums have 0.60 states per eV and atom at the Fermi level.", "The resistivity times λ is 22.2 × 10⁻¹⁶ Ω m² in the ab plane and 17.4 along c, with a harmonic mean of 20.3."]}, "run_times": {"this_property": ["r²SCAN single point with band energies, 3 runs (5 atoms, 512 k-points): from 16 s (bands at 89 k-points) to 31 s (bands at 320 k-points) on 4 vCPUs (AMD EPYC), summing to 64 s.", "BoltzTraP2, band interpolation and Boltzmann transport, 2 runs (5 atoms, 3 bands): 3 s (89 irreducible k-points) and 4 s (180 irreducible k-points) on 4 vCPUs (AMD EPYC).", "Together these used 4.7 vCPU-minutes."]}}